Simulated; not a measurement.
{"material": "amorphous Al₂O₃", "defect": "interstitial Pt", "method": "These results are calculated by density functional theory, in the hybrid HSE06 unless a key names another functional. The film is modelled by 6 periodic cells, with no surface, which were chosen from 8 for a low energy and a wide gap. First the learned potential PET-MAD-S 1.6 quenched them from the melt at about 60 K/ps, with springs to keep hot anions from pairing. r²SCAN then aged each by keeping whichever of over 100 local disturbances lowered it, and r²SCAN+rVV10 relaxed it to zero stress. Plain r²SCAN then relaxed its atoms once more. Each site is a random hollow of a cell. The film only relaxes about the defect, and isn't melted or annealed with it, so an impurity that was there during growth may be bonded otherwise. The search can move the defect by a bond or more, and to another place at each charge. Our plane-wave PAW DFT code relaxed each charge at fixed volume and spin, first in r²SCAN (500 eV) from distorted starts and from the neighbouring charges' structures, and then in HSE06 (450 eV) from the best of those, at the k-point (¼, ¼, ¼), with Γ too for the band edges. Spin–orbit coupling and zero-point motion are left out. Charged cells have Kumagai and Oba's correction, and vertical levels that of Gake et al., both in our own code, with the film's dielectric constants from perturbation theory in r²SCAN, at Γ in one to three of its cells.", "known_error": "In our tests, mostly on vacancies, H and main-group guests in oxides and nitrides, a site's thermodynamic level in HSE06 moved by 0.05 eV in VASP at the same structures (root mean square), by 0.2 in a cell four times as large, and by 0.2 with 60% more starts, which moved a mean of six sites by 0.1. Most hardly moved, and a few by 1 eV or more. Those starts moved HSE06's vertical levels by 0.4 eV, and formation energies in both HSE06 and r²SCAN by 0.2, apart from two sites in Si₃N₄. Where we compared them, HSE06's gaps of such cells lay from about 1.5 eV under measured ones (SiO₂ and AlN) to about 1 over (Nb₂O₅), so whether a level near an edge is in a real film's gap isn't settled.", "check_against_measurements": "In HSE06, eleven vertical levels in amorphous oxides were 0.9 eV from measured absorption, photoemission and detrapping energies (root mean square), which misses our bar of 0.6, though an absorption also has the attraction that these leave out. The error in a change was 1.2 eV, against 2.1 for predicting none. HSE06's thermodynamic levels in two silicate glasses failed against redox potentials in melts: under 80% of pairs were in order, and changes were worse than predicting none. A melt compensates each charge and these cells don't, and the errors follow the defect's charge, by about 1 eV for each unit.", "definitions": "A level is the Fermi level at which two relaxed charges are equal in energy, whatever barrier lies between them. A vertical level keeps the atoms of its first charge, and has no attraction between electron and hole. Each method's edges are its own highest filled and lowest empty levels of the same cell with nothing added. They can be tail states, and they and the film's own traps can lie on the miscoordinated atoms that a fast quench leaves. U is the level at which a charge gains an electron less that at which it loses one. It is given only at sites where every carrier is on or beside the defect, and the spin on the Pt changes in both steps with no bond between anions made or broken, so its mean needn't be the difference of the mean levels. A carrier counts as spread if under about half of it lies in a sphere of 15 atoms' volume. So small a cell can't hold a shallow, hydrogen-like state. A state with no unpaired electron is spin-restricted. Each method has its own state of each charge, which is the lowest that it found, except that one with a spread carrier has to be 0.7 eV lower to count, and one with a carrier trapped elsewhere 0.5 eV. Charges that weren't tried can be lower, as the film itself can trap further carriers. A bond is any contact within 0.45 Å of the covalent radii's sum that no third atom bridges at over 80°. Formation energies have the Fermi level at the method's own valence edge, and exchange atoms with fcc Pt. They leave out what the glass itself gained, where undoing the defect shows a gain. If the Pt held all the change, its formal valence would be the charge. An atom's spin or share is that in its Voronoi cell.", "charges_tried": ["+3", "+2", "+1", "0", "−1"], "charges_left_out_as_too_large_for_the_cell": ["+4"], "site": "4 of 6", "place_angstrom": [8.74, 6.17, 10.3], "the_host_cells_atoms_by_number_of_bonds_in_r2scan": {"Al": {"4": 21, "5": 19, "6": 4}, "O": {"2": 3, "3": 55, "4": 8}}, "structure_before_relaxing_made_from_the_r2scan_host": {"lattice_angstrom": [[10.424, -0.027, -0.093], [-0.027, 10.313, 0.183], [-0.093, 0.183, 10.787]], "positions_angstrom": {"Al1": [9.85, 7.89, 7.23], "Al2": [8.38, 10.27, 3.46], "Al3": [8.18, 6.14, 5.24], "Al4": [0.93, 5.05, 7.98], "Al5": [5.69, 5.9, 3.45], "Al6": [1.79, 2.8, 6.66], "Al7": [2.08, 7.62, 9.2], "Al8": [0.08, 8.21, 1.06], "Al9": [9.79, 3.28, 1.02], "Al10": [8.71, 2.98, 4.95], "Al11": [10.12, 2.55, 9.22], "Al12": [8.47, 6.77, 2.45], "Al13": [10.08, 0.54, 0.66], "Al14": [3.24, 4.98, 10.33], "Al15": [7.33, 9.26, 1.21], "Al16": [2.07, 2.69, 1.3], "Al17": [3.7, 8.1, 3.71], "Al18": [0.57, 10.31, 8.27], "Al19": [4.55, 8.71, 7.82], "Al20": [1.11, 3.77, 4.0], "Al21": [7.0, 4.53, 1.14], "Al22": [7.27, 2.22, 7.83], "Al23": [0.56, 6.94, 4.16], "Al24": [3.09, 0.66, 7.78], "Al25": [1.94, 8.87, 6.0], "Al26": [5.42, 0.74, 9.89], "Al27": [2.8, 9.81, 0.2], "Al28": [8.32, 0.25, 6.35], "Al29": [4.83, 7.76, 10.85], "Al30": [5.78, 5.76, 9.36], "Al31": [1.36, 9.85, 2.83], "Al32": [8.49, 5.01, 8.98], "Al33": [4.83, 2.98, 2.82], "Al34": [5.96, 4.3, 5.68], "Al35": [7.58, 2.14, 2.01], "Al36": [8.29, 9.9, 9.42], "Al37": [4.92, 10.07, 2.38], "Al38": [0.58, 5.84, 0.12], "Al39": [6.44, 8.54, 5.09], "Al40": [7.16, 7.53, 7.83], "Al41": [3.32, 6.19, 6.44], "Al42": [2.79, 5.4, 2.52], "Al43": [4.75, 3.17, 8.2], "Al44": [2.83, 1.24, 3.98], "O45": [5.56, 4.17, 3.92], "O46": [1.97, 10.01, 4.57], "O47": [4.52, 1.31, 3.33], "O48": [7.72, 4.46, 5.35], "O49": [6.88, 5.97, 2.14], "O50": [10.33, 3.52, 5.09], "O51": [4.58, 10.24, 8.76], "O52": [5.96, 8.41, 6.79], "O53": [3.22, 9.2, 2.4], "O54": [8.24, 1.85, 3.64], "O55": [3.39, 2.39, 7.51], "O56": [9.81, 0.73, 9.14], "O57": [4.82, 5.53, 5.99], "O58": [9.09, 9.28, 0.43], "O59": [5.7, 8.5, 1.32], "O60": [8.51, 8.28, 8.72], "O61": [3.24, 8.37, 10.4], "O62": [0.69, 3.5, 2.28], "O63": [7.19, 5.14, 10.3], "O64": [3.4, 7.29, 7.88], "O65": [0.7, 7.7, 10.39], "O66": [2.95, 3.34, 10.73], "O67": [8.33, 1.98, 6.3], "O68": [3.35, 9.64, 6.79], "O69": [8.52, 3.22, 8.68], "O70": [0.81, 8.07, 2.81], "O71": [9.85, 5.92, 7.98], "O72": [3.28, 3.71, 2.51], "O73": [7.43, 0.41, 7.87], "O74": [9.67, 6.57, 1.18], "O75": [8.33, 7.39, 6.39], "O76": [7.07, 5.76, 8.03], "O77": [0.75, 3.31, 8.11], "O78": [4.43, 4.73, 8.86], "O79": [4.77, 5.8, 0.14], "O80": [2.07, 4.93, 6.65], "O81": [6.86, 10.19, 10.44], "O82": [9.73, 9.74, 6.96], "O83": [2.08, 0.24, 9.22], "O84": [9.32, 6.28, 3.92], "O85": [8.41, 3.87, 1.92], "O86": [2.13, 5.55, 0.95], "O87": [8.74, 1.76, 0.73], "O88": [8.11, 8.49, 2.66], "O89": [1.13, 9.77, 0.95], "O90": [5.97, 3.09, 6.9], "O91": [7.7, 9.79, 5.05], "O92": [1.84, 5.76, 9.33], "O93": [1.09, 8.53, 7.98], "O94": [2.3, 2.68, 4.87], "O95": [6.9, 0.36, 2.12], "O96": [0.58, 2.12, 0.19], "O97": [2.08, 1.26, 2.37], "O98": [9.89, 4.59, 10.34], "O99": [0.5, 7.74, 5.73], "O100": [5.18, 9.02, 3.98], "O101": [2.96, 7.53, 5.2], "O102": [1.43, 1.04, 6.93], "O103": [5.89, 2.27, 9.2], "O104": [5.72, 7.63, 9.23], "O105": [1.58, 5.5, 3.81], "O106": [10.02, 0.15, 2.51], "O107": [4.37, 0.39, 0.47], "O108": [6.69, 6.85, 4.54], "O109": [6.06, 3.04, 1.57], "O110": [4.11, 6.49, 2.99], "Pt111": [8.74, 6.17, 10.3]}}, "gap_in_hse06_ev": 5.44, "gap_in_r2scan_ev": 4.34, "levels": [{"charges": "+3/+2", "above_valence_edge_in_hse06_ev": -0.32, "below_conduction_edge_in_hse06_ev": 5.76, "above_valence_edge_in_r2scan_ev": -0.97, "notes_on_hse06": ["Here it lies below the valence edge, so charge +3 is at best metastable."]}, {"charges": "+2/+1", "above_valence_edge_in_hse06_ev": 2.22, "below_conduction_edge_in_hse06_ev": 3.21, "above_valence_edge_in_r2scan_ev": 1.27}, {"charges": "+1/0", "above_valence_edge_in_hse06_ev": 2.29, "below_conduction_edge_in_hse06_ev": 3.15, "above_valence_edge_in_r2scan_ev": 1.4}, {"charges": "0/−1", "above_valence_edge_in_hse06_ev": 4.32, "below_conduction_edge_in_hse06_ev": 1.12, "above_valence_edge_in_r2scan_ev": 3.33}], "vertical_levels": [{"from_charge": "+3", "to_charge": "+2", "above_valence_edge_in_hse06_ev": 0.91, "below_conduction_edge_in_hse06_ev": 4.53}, {"from_charge": "+2", "to_charge": "+3", "above_valence_edge_in_hse06_ev": -1.34, "below_conduction_edge_in_hse06_ev": 6.77, "notes_on_hse06": ["Here it lies within the valence band."]}, {"from_charge": "+2", "to_charge": "+1", "above_valence_edge_in_hse06_ev": 4.41, "below_conduction_edge_in_hse06_ev": 1.03}, {"from_charge": "+1", "to_charge": "+2", "above_valence_edge_in_hse06_ev": 0.02, "below_conduction_edge_in_hse06_ev": 5.41}, {"from_charge": "+1", "to_charge": "0", "above_valence_edge_in_hse06_ev": 4.01, "below_conduction_edge_in_hse06_ev": 1.43}, {"from_charge": "0", "to_charge": "+1", "above_valence_edge_in_hse06_ev": 0.87, "below_conduction_edge_in_hse06_ev": 4.56}, {"from_charge": "−1", "to_charge": "0", "above_valence_edge_in_hse06_ev": 2.31, "below_conduction_edge_in_hse06_ev": 3.13}], "u_by_charge_in_hse06_ev": {"+2": 2.55, "+1": 0.07, "0": 2.03}, "states_in_hse06": [{"charge": "+3", "unpaired_electrons": 1, "carriers": "on or beside the defect", "formation_energy_in_r2scan_ev": 1.89, "correction_included_in_hse06_ev": 2.87, "bonds_of_the_added_Pt": "O at 1.92, O at 1.95, O at 2.00, O at 2.05 Å", "atoms_with_most_spin": [{"atom": "Pt111", "spin": 0.62}, {"atom": "O74", "spin": 0.16, "from_the_added_atom_angstrom": 1.9, "bonds": "Al at 1.88, Pt at 1.92, Al at 1.94 Å"}, {"atom": "O60", "spin": 0.13, "from_the_added_atom_angstrom": 1.9, "bonds": "Al at 1.81, Al at 1.84, Pt at 1.95 Å"}], "unpaired_electrons_tried_in_either_method": [1, 3], "starts": {"HSE06": 2, "r²SCAN": 22}, "largest_force_ev_per_angstrom": 0.009, "relaxed_positions_of_atoms_that_moved_over_0.15_angstrom": {"Al1": [9.99, 7.84, 7.16], "Al3": [8.24, 6.11, 5.38], "Al4": [1.04, 5.03, 7.86], "Al5": [5.59, 5.87, 3.75], "Al6": [1.67, 2.59, 6.61], "Al8": [0.13, 8.13, 1.2], "Al12": [8.13, 6.94, 2.88], "Al13": [10.2, 0.65, 0.65], "Al14": [3.38, 4.89, 10.33], "Al18": [0.56, 10.2, 8.44], "Al21": [6.93, 4.64, 1.23], "Al25": [2.04, 8.97, 5.87], "Al38": [0.89, 5.62, -0.07], "Al41": [3.39, 6.28, 6.33], "O49": [6.73, 5.97, 2.32], "O56": [9.8, 0.72, 9.33], "O57": [4.93, 5.68, 5.66], "O58": [9.0, 8.94, 0.38], "O60": [8.2, 8.24, 8.95], "O63": [7.36, 5.47, 10.39], "O65": [0.68, 7.51, 10.57], "O74": [9.3, 6.66, 1.42], "O79": [4.92, 5.73, 0.13], "O80": [2.15, 5.07, 6.56], "O81": [6.91, 10.34, 10.52], "O82": [9.56, 9.63, 7.3], "O84": [9.35, 6.34, 4.05], "O86": [2.3, 5.43, 0.91], "O88": [8.0, 8.67, 2.78], "O93": [1.01, 8.43, 8.18], "O99": [0.57, 7.88, 5.73], "O102": [1.33, 0.87, 6.98], "O108": [6.88, 6.95, 4.49], "Pt111": [8.16, 7.34, 10.68]}}, {"charge": "+2", "unpaired_electrons": 0, "carriers": "on or beside the defect", "lowest_of_the_charges_tried_at_fermi_levels": "below 2.22 eV", "formation_energy_in_r2scan_ev": 0.91, "correction_included_in_hse06_ev": 1.48, "bonds_of_the_added_Pt": "O at 1.99, O at 2.00, O at 2.02, O at 2.11 Å", "unpaired_electrons_tried_in_either_method": [0, 2], "starts": {"HSE06": 1, "r²SCAN": 16}, "largest_force_ev_per_angstrom": 0.037, "relaxed_positions_of_atoms_that_moved_over_0.15_angstrom": {"Al3": [8.22, 6.12, 5.4], "Al5": [5.6, 5.86, 3.74], "Al6": [1.71, 2.62, 6.64], "Al8": [0.14, 8.09, 1.25], "Al12": [8.2, 6.9, 2.84], "Al14": [3.38, 4.91, 10.34], "Al18": [0.55, 10.23, 8.43], "Al25": [2.05, 8.96, 5.86], "Al36": [8.19, 10.03, 9.37], "Al38": [0.87, 5.6, -0.02], "O49": [6.76, 5.93, 2.35], "O56": [9.78, 0.73, 9.3], "O57": [4.9, 5.66, 5.68], "O58": [9.07, 9.01, 0.39], "O60": [8.12, 8.31, 8.89], "O63": [7.38, 5.48, 10.38], "O65": [0.73, 7.49, 10.62], "O74": [9.37, 6.65, 1.51], "O79": [4.92, 5.75, 0.14], "O81": [6.9, 10.32, 10.51], "O82": [9.57, 9.69, 7.24], "O84": [9.36, 6.35, 4.11], "O86": [2.32, 5.42, 0.93], "O88": [8.0, 8.64, 2.78], "O93": [0.94, 8.45, 8.26], "O99": [0.59, 7.87, 5.78], "O102": [1.35, 0.9, 6.99], "O104": [5.59, 7.59, 9.12], "O108": [6.86, 6.94, 4.52], "Pt111": [8.31, 7.36, 10.64]}}, {"charge": "+1", "unpaired_electrons": 1, "carriers": "on or beside the defect", "lowest_of_the_charges_tried_at_fermi_levels": "above 2.22 eV and below 2.29 eV", "formation_energy_in_r2scan_ev": 2.18, "correction_included_in_hse06_ev": 0.57, "bonds_of_the_added_Pt": "O at 2.02, O at 2.07, O at 2.39, O at 2.44, Al at 2.65 Å", "atoms_with_most_spin": [{"atom": "Pt111", "spin": 0.7}, {"atom": "O63", "spin": 0.12, "from_the_added_atom_angstrom": 2.4, "bonds": "Al at 1.74, Al at 1.83, Al at 1.93, Pt at 2.39 Å"}], "other_minima": [{"uncorrected_energy_over_this_in_hse06_ev": 0.12, "unpaired_electrons": 1}], "unpaired_electrons_tried_in_either_method": [1, 3], "starts": {"HSE06": 2, "r²SCAN": 14}, "largest_force_ev_per_angstrom": 0.034, "relaxed_positions_of_atoms_that_moved_over_0.15_angstrom": {"Al5": [5.64, 5.86, 3.64], "Al12": [8.34, 6.8, 2.62], "Al36": [8.23, 10.05, 9.41], "Al38": [0.7, 5.74, 0.07], "O49": [6.81, 5.92, 2.27], "O57": [4.85, 5.62, 5.75], "O60": [8.25, 8.36, 8.79], "O65": [0.73, 7.63, 10.54], "O74": [9.6, 6.54, 1.36], "O82": [9.64, 9.71, 7.07], "O93": [0.98, 8.5, 8.14], "Pt111": [8.42, 7.22, 10.45]}}, {"charge": "0", "unpaired_electrons": 0, "carriers": "on or beside the defect", "lowest_of_the_charges_tried_at_fermi_levels": "above 2.29 eV and below 4.32 eV", "formation_energy_in_r2scan_ev": 3.59, "bonds_of_the_added_Pt": "O at 2.00, O at 2.07, Al at 2.53 Å", "other_minima": [{"uncorrected_energy_over_this_in_hse06_ev": 0.16, "unpaired_electrons": 0}], "unpaired_electrons_tried_in_either_method": [0, 2], "starts": {"HSE06": 2, "r²SCAN": 14}, "largest_force_ev_per_angstrom": 0.032, "relaxed_positions_of_atoms_that_moved_over_0.15_angstrom": {"Al36": [8.25, 10.07, 9.42], "O60": [8.28, 8.39, 8.74], "O63": [6.97, 4.8, 10.24], "O65": [0.82, 7.69, 10.52], "Pt111": [8.55, 7.25, 10.35]}}, {"charge": "−1", "unpaired_electrons": 1, "carriers": "on or beside the defect", "lowest_of_the_charges_tried_at_fermi_levels": "above 4.32 eV", "formation_energy_in_r2scan_ev": 6.91, "correction_included_in_hse06_ev": -0.13, "bonds_of_the_added_Pt": "O at 2.27, Al at 2.45, Al at 2.59, Al at 2.72, Al at 2.81, Al at 2.83, Al at 3.00 Å", "atoms_with_most_spin": [{"atom": "Pt111", "spin": 0.43}, {"atom": "O74", "spin": 0.14, "from_the_added_atom_angstrom": 2.3, "bonds": "Al at 1.84, Al at 1.91, Al at 1.91, Pt at 2.27 Å"}, {"atom": "O104", "spin": 0.1, "from_the_added_atom_angstrom": 2.8, "bonds": "Al at 1.88, Al at 1.92, Al at 1.99, Al at 2.03 Å"}], "unpaired_electrons_tried_in_either_method": [1], "starts": {"HSE06": 2, "r²SCAN": 19}, "largest_force_ev_per_angstrom": 0.022, "relaxed_positions_of_atoms_that_moved_over_0.15_angstrom": {"Al5": [5.53, 5.79, 3.79], "Al12": [8.27, 6.73, 2.41], "Al15": [7.33, 9.09, 1.18], "O45": [5.44, 3.98, 4.08], "O49": [6.7, 5.76, 2.47], "O57": [4.83, 5.57, 5.81], "O63": [7.02, 4.64, 10.18], "O74": [9.79, 6.57, 1.27], "Pt111": [7.84, 7.05, 10.77]}}]}